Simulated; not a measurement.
{"formula": "Y8RhGe3Te4", "space_group": "R-3m", "property": "relaxed structure and formation energy", "method": {"name": "r²SCAN+rVV10", "program": "dft"}, "notes": ["A learned potential took the relaxation's first steps, and DFT finished it. No distortion of lower symmetry was looked for, except any that an order of spins or orbitals brings, so the crystal may be unstable against one.", "The values with spin–orbit coupling rest on a further run, with no atom moved. All the others leave it out.", "The hull is built from a list of measured and predicted phases of these elements, in the same method. Most of those were relaxed by a learned potential and then loosely by DFT, which in a few left the potential's cell as it was.", "In our tests the cohesive energies of 22 transition metals missed by 0.4 eV per atom on average, and a compound carries its elements' errors in proportion.", "The states at the Fermi level are averaged over about 0.1 eV.", "A label such as Y1 counts that element's sites, in the structure's order.", "Our list of phases has no other structure of this formula, so none was compared."], "values": {"formation_energy_eV_per_atom": -1.334, "energy_above_hull_meV_per_atom": 61, "cohesive_energy_eV_per_atom": 5.26, "band_gap_eV": 0.0, "states_at_fermi_level_per_eV_per_atom": 0.44, "unenhanced_sommerfeld_coefficient_mJ_per_K2_per_mol_of_atoms": 1.04, "density_g_per_cm3": 5.92, "volume_Å3_per_atom": 27.06, "magnetic_order": "none", "formation_energy_with_spin_orbit_eV_per_atom": -1.33, "band_gap_with_spin_orbit_eV": 0.0, "states_at_fermi_level_with_spin_orbit_per_eV_per_atom": 0.44, "dimensions_of_bonding": 3, "is_polar": false, "nearest_neighbours_Å": {"Y–Rh": 2.84, "Y–Ge": 2.87, "Y–Te": 3.13}, "neighbours": {"Y1": "3 Ge at 2.89 Å and 3 Te at 3.13 Å", "Y2": "1 Rh at 2.84 Å, 2 Ge at 2.87 Å and 3 Te (2 at 3.15 and 1 at 3.17 Å)", "Rh": "6 Y at 2.84 Å [octahedron, angles 86 to 94°]", "Ge": "6 Y (4 at 2.87 and 2 at 2.89 Å) [octahedron, angles 85 to 95°]", "Te1": "6 Y at 3.17 Å [TeY₆ octahedron, angles 84 to 96°]", "Te2": "6 Y (2 at 3.13 and 4 at 3.15 Å) [TeY₆ octahedron, angles 83 to 97°]"}, "shortest_distances_of_other_pairs_Å": {"Y–Y": 3.88}, "lowest_mixture_of_other_formulas": [{"formula": "Y2GeTe", "space_group": "R-3m", "share_of_atoms": 0.5, "formation_energy_eV_per_atom": -1.43, "structure_is_from": "Alexandria"}, {"formula": "Y3GeTe2", "space_group": "C2/m", "share_of_atoms": 0.375, "formation_energy_eV_per_atom": -1.526, "structure_is_by_analogy": true}, {"formula": "YRh", "space_group": "Pm-3m", "share_of_atoms": 0.125, "formation_energy_eV_per_atom": -0.863, "structure_is_from": "the Materials Project"}], "energy_above_that_mixture_meV_per_atom": 61}, "structure": {"cell": {"a": 8.399, "c": 21.259}, "sites": [["Y", "6c", 0, 0, 0.2596], ["Y", "18h", 0.165, 0.835, 0.0717], ["Rh", "3a", 0, 0, 0], ["Ge", "9e", 0.5, 0, 0], ["Te", "3b", 0, 0, 0.5], ["Te", "9d", 0.5, 0, 0.5]], "relaxed_in": "r²SCAN+rVV10", "before_relaxation": {"source": "a calculated one from the Alexandria database", "space_group": "R-3m", "cell": {"a": 8.452, "c": 21.377}, "sites": [["Y", "6c", 0, 0, 0.2592], ["Y", "18h", 0.1652, 0.8348, 0.0718], ["Rh", "3a", 0, 0, 0], ["Ge", "9e", 0.5, 0, 0], ["Te", "3b", 0, 0, 0.5], ["Te", "9d", 0.5, 0, 0.5]]}}, "notes_on_the_results": {"notes": ["Through its 3 Te, each Y shares edges with 3 Y, and corners with 9 Y (Y–Te–Y 83 to 180°). That count leaves out Rh and Ge.", "The formation energy is relative to hcp Y (ferromagnetic in r²SCAN+rVV10, unlike the real metal; the moments lower that metal by about 40 meV per Y atom), fcc Rh, diamond Ge and trigonal Te.", "No lower state came from starting with parallel spins. The first, coarse run had moments, which died in the relaxation."], "on_the_method": {"known_error": "On compounds with a large volume per atom in our tests, it missed measured formation enthalpies by 0.06 eV per atom and volumes by 1.7% on average. Its competing phases and elements may have used any of our builds. Put on one zero, their energies agreed within 0.13 meV per atom in nine of ten, but about one magnetic run in fifty ended in another state."}}, "run_times": {"relaxation_and_ground_state": ["The learned potential PET-MAD, first guess at the structure, which DFT may not use (16 atoms): 10 s on 4 vCPUs (AMD EPYC).", "r²SCAN+rVV10 single point, 2 runs (16 atoms): 18 s (108 k-points, light settings) and 46 s (3×3×3 k-mesh, spin-polarised) on 4 vCPUs (Intel Xeon).", "r²SCAN+rVV10 single point, 3 runs (16 atoms): from 13 s to 20 s (both of those: 108 k-points, spin-polarised, light settings) on 16 vCPUs (Intel Xeon), summing to 53 s.", "r²SCAN+rVV10 relaxation (16 atoms, 108 k-points, spin-polarised, 5 steps): 21 s on 16 vCPUs (AMD EPYC).", "r²SCAN+rVV10 single point with band energies (16 atoms, 5×5×5 k-mesh, bands at 65 k-points): 31 s on 16 vCPUs (Intel Xeon).", "r²SCAN+rVV10 single point with density of states (16 atoms, 50 k-points, 400-point k-mesh for the density of states): 28 s on 16 vCPUs (Intel Xeon).", "r²SCAN+rVV10+SOC single point with density of states (16 atoms, 50 k-points, 400-point k-mesh for the density of states): 53 s on 16 vCPUs (AMD EPYC).", "Together these used 55 vCPU-minutes."]}}